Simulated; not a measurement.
{"title": "Later ligand exchange, on hydroxylated monoclinic HfO₂(001), with 7.6 bridging OH per nm²: first WF₆ binds at O–H and loses F as HF; and in this step the grafted group loses F as HF to another O–H", "sort": "later ligand exchange", "process": "Steps of this sort occur in a precursor's half-cycle of atomic layer deposition. These molecules and this surface are one of many combinations that were calculated for comparison, and need not be a working process.", "equation": "O–H* + O–WF₅* → (O)₂WF₄* + HF", "notation": "A star marks what is bound to the surface. The atoms before a grafted atom count the surface's hydrogens that its ligands have taken, and it may be bonded to more.", "surface": "hydroxylated monoclinic HfO₂(001), with 7.6 bridging OH per nm², carrying the product of O–H* + WF₆ → O–WF₅* + HF. Its W atom is bonded to two O of the face's own", "molecules": ["WF₆, tungsten hexafluoride", "HF, hydrogen fluoride"], "series": [{"series": "on several surfaces: first WF₆ binds at X–H and loses F as HF; and in this step the grafted group loses F as HF to another X–H", "what_changes": "the surface", "here": "hydroxylated monoclinic HfO₂(001), with 7.6 bridging OH per nm²"}, {"series": "on hydroxylated monoclinic HfO₂(001), with 7.6 bridging OH per nm²: WF₆ loses one F after another, the first as it arrives from the gas", "what_changes": "the number of ligands already lost", "here": 1}], "method": {"slab": "The slab was cut from the bulk crystal, with 4 trilayers, of which the lowest is held. Water was split on it, at places that were sought with the learned potential PET-MAD and ranked in r²SCAN+rVV10. Its back has the same ending, which is held too. The cell has r²SCAN+rVV10's own lattice constants. For this record DFT relaxed all but the 36 held atoms of the slab's 125 (Hf₃₂WH₁₅O₇₂F₅), in a periodic cell of 10.18 by 10.37 Å at 90° (1.06 nm²) that is 27.5 Å high. Any DFT that went into making the slab beforehand, as for its lattice constants, was done in our DFT code, another plane-wave PAW code.", "dft": "Plane-wave PAW DFT in VASP 6.6.1, with a cutoff of 500 eV, the Γ point alone, Gaussian smearing of 0.01 eV and a dipole correction. Each gas is one molecule in a box, at the same cutoff. The PAW datasets are VASP's F_GW_new, H_GW, Hf_sv_GW, O_GW_new and W_sv_GW, whose projectors are applied in real space on slabs. Structures were converged on r²SCAN+rVV10's own forces, to 0.03 eV/Å unless a doubt says otherwise, by our optimiser, in which a learned potential only chooses the next point. Each energy is then a single point from a fresh start, with its total moment held at a whole number. Where a closed shell on a slab had orbitals that polarise easily, or a narrow gap, a start with opposed moments was tried too, and a triplet if that won, if the gap was narrow or, in r²SCAN+rVV10, if one atom had filled and empty levels close together. A molecule with a small gap was tried at other total moments. Other methods began from r²SCAN+rVV10's moments, and on a slab kept an open shell's total. The lowest state is given, and that search can miss a lower one. The values in HSE06-D3(BJ), rev-vdW-DF2 and RPBE are such single points on r²SCAN+rVV10's structures, and not those methods' own minima or saddles. RPBE has no dispersion term, so can put a state that dispersion binds, as it does a large adsorbed molecule, far too high. Short launches in RPBE start each run, seed its spins, and print the charges of r²SCAN+rVV10's orbitals, which they then hold still. Their energies and forces, of which VASP can warn, aren't used.", "search": "Paths were searched with the potential PET-MAD (PET-MAD-S 1.6, learned from r²SCAN without spin), with D3(BJ) added. From 39 choices of reacting atoms it relaxed 203 poses with the bonds half made, tried to climb from 37 of them to saddles, and drove the bonds from 20 other starts, and found 7 paths, repeats included. The choices were of these sorts: at an OH bonded to two Hf, with that group's own hydrogen; at an OH bonded to two Hf, with the proton of a neighbour, an OH bonded to two Hf; at an O atom bonded to three Hf, with the proton of a neighbour, an OH bonded to two Hf; at an O atom bonded to two Hf, with the proton of a neighbour, an OH bonded to two Hf; with the proton of an OH bonded to two Hf, the W keeping the bonds that it has. A second learned potential made 186 further searches for saddles. 5 of the lowest paths were then tried in DFT. The record gives one that runs downhill from the gas if there is one, and otherwise the lowest, preferring those without side reactions. Each saddle has a negative curvature in DFT, and was followed down on both sides. A lower path, or another reaction altogether, may exist.", "zero_point_terms": "They are harmonic, from the vibrations of 6 atoms at and around the reacting bonds, with all the others held. Each is for r²SCAN+rVV10's own states, and needn't suit a method whose value is between others. DFT's are from central differences of 0.03 Å, which soften the turning of an X–H, so that a free H₂'s or HF's reads up to about 200i cm⁻¹. "}, "known_errors": ["This sort of step missed our check against measurements. Against 4 measured apparent activation energies, of silanes with silica's OH and of water with Al–CH₃, with zero-point terms added, r²SCAN+rVV10 was off by 0.27 eV on average (31% of their mean size), and too low in 2. On the same structures the error was 0.26 eV (30%) in HSE06-D3(BJ), 0.28 eV (33%) in rev-vdW-DF2, 0.48 eV (56%) in RPBE. Of 5 differences over 0.3 eV between those cases, r²SCAN+rVV10 had the right sign in 3, and was off by 0.45 eV (55%) on average. One reference was measured in supercritical CO₂, and one is our slope through two measured rates. No barrier of a metal precursor, or on a nitride, was checked. As a rough test of energies, one molecule's ligand exchanges in r²SCAN+rVV10 released this share of a whole cycle's measured heat, which includes the film's condensation: 72% for Al₂O₃. These checks, and any counts of repeated searches, are from calculations in our DFT code, another code. On our DFT code's structures for 81 cases, VASP's barriers and energies differed from that code's by a mean 0.016 eV in r²SCAN+rVV10 (1.4% of their mean size), by 0.009 eV or less in HSE06-D3(BJ) and RPBE (under 1%), and by 0.031 eV in rev-vdW-DF2 (3%). In the 38 quickest of 64 cases that were repeated whole, r²SCAN+rVV10's values differed by a median 0.013 eV (1%). But three of those searches ended with another path or site, and had values up to fourfold, or 1.5 eV, apart.", "In 97 random steps of this kind, searched with one potential, a second search with twice the tries found a path more than 0.1 eV lower, or one with no barrier, in 16, where barriers averaged 0.9 eV. Three slower ones hadn't ended, and neither search can find a mechanism that wasn't among its routes.", "In our DFT code, a finer k-mesh moved barriers and reaction energies by under 0.01 eV on average (under 1%), and by 0.17 eV at most.", "Energies are electronic ones, extrapolated to no smearing, with no zero-point, thermal or entropy terms and no spin–orbit coupling. They hold for this slab and coverage, and the slab's size wasn't varied for this case."], "doubts": ["Some of these results are doubtful; see the notes after them."], "reacting_bonds": {"site_and_mechanism": "with the proton of an OH bonded to two Hf, the W keeping the bonds that it has", "bonds_to_form": ["H111–F122"], "bonds_to_break": ["O102–H111"], "bonds_free_to_break_or_stay": ["W120–F122"]}, "outcome": "One saddle was found on the path. The path's largest rise is from the surface before the step to the products apart.", "values": [{"quantity": "barrier"}, {"quantity": "reverse barrier"}, {"quantity": "largest rise", "definition": "Each method's own largest rise from one state to a later one, between the reactants and the products, among the states that it calculated. In r²SCAN+rVV10 it's from the surface before the step to the products apart.", "eV": {"r²SCAN+rVV10": 1.7, "HSE06-D3(BJ)": 1.44, "RPBE": 0.76}, "zero_point_term_to_add_eV": {"r²SCAN+rVV10": -0.12}}, {"quantity": "reaction energy", "definition": "The energy of the products apart less that of the surface before the step. It's negative where the step releases energy. The surface after was relaxed from this path's end, and may not be in its lowest form.", "eV": {"r²SCAN+rVV10": 1.7, "HSE06-D3(BJ)": 1.44, "RPBE": 0.72}, "zero_point_term_to_add_eV": {"r²SCAN+rVV10": -0.12}}, {"quantity": "reaction energy to the lowest product found", "definition": "The same equation's energy, to the lowest product of a separate search over sites and conformers, which a learned potential proposed and DFT relaxed. No path to that product was calculated. This case's series take this value. Its route or site, before it relaxed: at an O atom bonded to two Hf, with the proton of a neighbour, an OH bonded to two Hf. The surface has also rebuilt (Hf99–F122 formed, and Hf95–F124 and Hf97–F125 parted), which the value includes.", "eV": {"r²SCAN+rVV10": 0.87, "HSE06-D3(BJ)": 0.69, "rev-vdW-DF2": 0.71, "RPBE": 0.33}, "agreement": "The slab's 3 methods with dispersion agree on the sign, and span 0.18 eV, or 21% of r²SCAN+rVV10's value. RPBE, without dispersion, has the same sign as r²SCAN+rVV10."}, {"quantity": "reaction energy before anything leaves", "definition": "The energy of the path's end less that of the surface before the step.", "eV": {"r²SCAN+rVV10": 1.12, "HSE06-D3(BJ)": 0.97, "rev-vdW-DF2": 0.9, "RPBE": 0.51}, "agreement": "The slab's 3 methods with dispersion agree on the sign, and span 0.22 eV, or 20% of r²SCAN+rVV10's value. RPBE, without dispersion, has the same sign as r²SCAN+rVV10.", "zero_point_term_to_add_eV": {"r²SCAN+rVV10": -0.05}}, {"quantity": "desorption energy of what leaves", "definition": "The energy of the products apart less that of the path's end. It includes the surface's relaxation afterwards, and no barrier to it was searched for.", "eV": {"r²SCAN+rVV10": 0.59, "HSE06-D3(BJ)": 0.47, "rev-vdW-DF2": 0.51, "RPBE": 0.2}, "agreement": "The slab's 3 methods with dispersion agree on the sign, and span 0.12 eV, or 20% of r²SCAN+rVV10's value. RPBE, without dispersion, has the same sign as r²SCAN+rVV10.", "zero_point_term_to_add_eV": {"r²SCAN+rVV10": -0.07}}], "notes": ["So the search was repeated from another seed. It was less sound or not clearly better, so this record gives the first. The first's last energy is +1.70 eV.", "HSE06-D3(BJ)'s exact exchange is on VASP's coarser grid (PRECFOCK = Fast). "], "states": {"about": "All of these are r²SCAN+rVV10's, unless a key names another method. An atom's number is its place in the cell, and a bonded neighbour is any atom within about 1.3 times the sum of the covalent radii, which at a saddle can be a mere contact. Energies count from the surface before the step, with any arriving gas far away. An imaginary wavenumber is from DFT's curvature along a direction that the optimiser's model gave, so its size is roughly a lower limit. Stiff vibrations are the harmonic ones above 1300 cm⁻¹, of the atoms around the reacting bonds alone. A slab's gap and edges are those of the whole thin slab at its k-points, surface states and underside included, so they aren't the material's own. Where a molecule has no bound empty level, its LUMO is a state of its box. The dipole is the whole cell's, and is positive where its positive end is on top. Bader's charges are from VASP's smooth valence density, in basins that critic2 found, and in tests lay up to 0.23 e from those of our DFT code (about 6% of Si's, and 10% of H's). ", "in_order": [{"state": "the surface before the step", "is": "a minimum", "energy_eV": 0.0, "lengths_Å": {"H111–F122": 6.22, "O102–H111": 0.98, "W120–F122": 1.85}, "stiff_vibrations_per_cm": [3543], "bonded_neighbours_Å": {"O102": "H111 0.98, Hf97 2.10, Hf94 2.13", "H111": "O102 0.98", "W120": "O116 1.83, O108 2.00, F123 1.85, F122 1.85, F121 1.88, F124 2.04, F125 2.08", "F122": "W120 1.85"}, "bader_charges_e": {"O102": -1.32, "H111": 0.66, "W120": 3.3, "F122": -0.57}, "gap_eV": {"r²SCAN+rVV10": 3.31, "HSE06-D3(BJ)": 4.39}, "band_edges_from_the_vacuum_eV": {"r²SCAN+rVV10": {"highest_filled": -7.92, "lowest_empty": -4.61}, "HSE06-D3(BJ)": {"highest_filled": -8.72, "lowest_empty": -4.33}}, "dipole_e_Å": -0.51}, {"state": "the path's start", "is": "a minimum", "energy_eV": 0.0, "lengths_Å": {"H111–F122": 2.46, "O102–H111": 0.98, "W120–F122": 2.08}, "other_bonds_since_the_reactants": "Hf97–F122 formed, and Hf97–F125 parted"}, {"state": "the saddle", "is": "a saddle", "lengths_Å": {"H111–F122": 0.96, "O102–H111": 1.62, "W120–F122": 3.71}, "angles_deg": {"O102–H111–F122": 147, "W120–F122–H111": 114}, "stiff_vibrations_per_cm": [3186], "bonded_neighbours_Å": {"O102": "Hf97 1.95, Hf94 2.02", "H111": "F122 0.96", "W120": "O116 1.83, O108 1.91, F123 1.85, F125 1.86, F121 1.87, F124 1.87", "F122": "H111 0.96"}, "bader_charges_e": {"O102": -1.26, "H111": 0.76, "W120": 3.31, "F122": -0.8}, "gap_eV": {"r²SCAN+rVV10": 2.79, "HSE06-D3(BJ)": 3.82}, "dipole_e_Å": -0.57, "other_bonds_since_the_reactants": "Hf95–F124 and Hf97–F125 parted"}, {"state": "the path's end", "is": "a minimum", "energy_eV": 1.12, "lengths_Å": {"H111–F122": 0.97, "O102–H111": 1.58, "W120–F122": 5.08}, "stiff_vibrations_per_cm": [3009], "bonded_neighbours_Å": {"O102": "Hf97 1.93, Hf94 2.04", "H111": "F122 0.97", "W120": "O116 1.83, O108 1.85, F124 1.84, F123 1.85, F121 1.87, F125 2.00", "F122": "H111 0.97"}, "bader_charges_e": {"O102": -1.24, "H111": 0.75, "W120": 3.26, "F122": -0.81}, "gap_eV": {"r²SCAN+rVV10": 2.85, "HSE06-D3(BJ)": 3.88}, "dipole_e_Å": -0.52, "other_bonds_since_the_reactants": "Hf95–F124 parted"}, {"state": "the surface after the step", "is": "a minimum", "bonded_neighbours_Å": {"O102": "Hf97 1.87, Hf94 2.01", "W120": "O108 1.82, O116 1.83, F124 1.84, F123 1.86, F121 1.88, F125 2.03"}, "bader_charges_e": {"O102": -1.2, "W120": 3.25}, "gap_eV": {"r²SCAN+rVV10": 2.86, "HSE06-D3(BJ)": 3.9}, "band_edges_from_the_vacuum_eV": {"r²SCAN+rVV10": {"highest_filled": -7.47, "lowest_empty": -4.61}, "HSE06-D3(BJ)": {"highest_filled": -8.23, "lowest_empty": -4.33}}, "dipole_e_Å": -0.36, "other_bonds_since_the_reactants": "Hf95–F124 and Hf97–O108 parted"}, {"state": "the leaving gas", "is": "a molecule of HF", "lengths_Å": {"H111–F122": 0.92}, "stiff_vibrations_per_cm": [4046], "bonded_neighbours_Å": {"H111": "F122 0.92", "F122": "H111 0.92"}, "bader_charges_e": {"H111": 0.75, "F122": -0.75}, "homo_lumo_gap_eV": {"r²SCAN+rVV10": 9.72, "HSE06-D3(BJ)": 10.73}}]}, "structures": {"about": "Positions in Å of the reacting groups and the atoms that hold them, with the vacuum along +z. The slab is periodic in its plane, so two bonded atoms may be printed a cell apart. The minima and saddles are r²SCAN+rVV10's.", "the path's start": "Hf94 1.70 7.91 15.51; Hf97 -1.24 10.58 15.82; O102 0.55 9.56 16.22; O108 -2.77 11.65 16.68; H111 1.09 10.09 16.85; O116 -2.08 14.04 17.07; W120 -2.31 12.71 18.31; F121 -2.81 11.14 19.22; F122 -0.74 11.46 17.76; F123 -3.10 13.66 19.68; F124 -4.26 12.95 17.77; F125 -0.81 13.24 19.25", "the saddle": "Hf94 1.66 7.99 15.50; Hf97 -1.19 10.49 15.79; O102 0.49 9.54 16.06; O108 -2.60 11.78 16.87; H111 0.50 9.71 17.67; O116 -2.18 14.21 17.05; W120 -2.15 12.91 18.34; F121 -2.22 11.42 19.46; F122 -0.03 9.86 18.47; F123 -1.73 14.08 19.71; F124 -3.97 13.14 18.70; F125 -0.33 12.57 18.11", "the path's end": "Hf94 1.66 7.97 15.52; Hf97 -1.17 10.50 15.87; O102 0.40 9.43 16.19; O108 -2.98 11.72 16.91; H111 0.22 8.76 17.61; O116 -2.11 14.05 17.01; W120 -2.24 12.73 18.27; F121 -2.55 11.43 19.58; F122 -0.07 8.14 18.30; F123 -0.90 13.52 19.27; F124 -3.75 13.53 18.98; F125 -0.70 11.57 17.76"}, "notes_on_the_results": {"doubts": ["Another proposed path, which might be lower, came to nothing in DFT. It reacted in another way first.", "At the saddle none of the step's own bonds is clearly forming or breaking: each is either well beyond a bond's length or little changed by the unstable mode, in which F122 moves most. So it's either a very loose saddle or that of another motion on the way, such as a group's turning. Values that rest on it are this path's, and a better path may lie lower.", "This path's product lies 0.8 eV above the lowest that was found in r²SCAN+rVV10, so the rise to it is this path's alone, and the step's may be far lower."]}, "run_times": ["search for the lowest product with the learned potential PET-MAD and D3(BJ), 2 runs (125 to 127 atoms): 543 to 583 s each on 16 vCPUs (AMD EPYC, Intel Xeon).", "first guesses at the step's saddles with the learned potential PET-MAD and D3(BJ), 3 runs (125 to 127 atoms): 498 to 800 s each on 16 vCPUs (AMD EPYC).", "relaxations with a learned potential, and not DFT, 2 runs (123 to 125 atoms): 34 to 41 s each on one shared H100.", "checks of the proposed structures with the learned potential PET-MAD and D3(BJ), 4 runs (125 to 127 atoms): 50 to 166 s each on 8 vCPUs (AMD EPYC, Intel Xeon).", "r²SCAN+rVV10 relaxation in VASP, with the learned potential PET-MAD choosing the steps, 9 runs (120 to 125 atoms): 458 to 898 s each on 32 vCPUs (AMD EPYC, Intel Xeon).", "r²SCAN+rVV10 single point in VASP, after a rough start in RPBE, 15 runs (120 to 125 atoms): 266 to 559 s each on 32 vCPUs (AMD EPYC, Intel Xeon).", "r²SCAN+rVV10 relaxation of a molecule in VASP, with the learned potential PET-MAD choosing the steps, 3 runs (2 to 7 atoms): 67 to 1,359 s each on 8 vCPUs (AMD EPYC).", "r²SCAN+rVV10 single point of a molecule in VASP, after a rough start in RPBE, 3 runs (2 to 7 atoms): 95 to 162 s each on 8 vCPUs (AMD EPYC).", "relaxations with the learned potential PET-MAD and D3(BJ), 2 runs (123 to 125 atoms): 74 to 173 s each on 16 vCPUs (AMD EPYC).", "search for the step's paths with the learned potential PET-MAD and D3(BJ), 2 runs (125 atoms): 9,438 to 12,547 s each on 16 vCPUs (AMD EPYC).", "searches for saddles and their ends with a learned potential, and not DFT, 6 runs (125 atoms): 46 to 724 s each on one shared H100.", "turning groups about their bonds, with no energies, 2 runs: 3 to 4 s each on 4 vCPUs (AMD EPYC).", "r²SCAN+rVV10 search for saddles and their ends in VASP, with the learned potential PET-MAD choosing the steps, 2 runs (125 atoms): 11,598 to 22,286 s each on 32 vCPUs (AMD EPYC).", "rev-vdW-DF2 single point in VASP, after a rough start in RPBE, 8 runs (123 to 125 atoms): 298 to 560 s each on 16 vCPUs (AMD EPYC, Intel Xeon).", "RPBE single point in VASP, after a rough start in RPBE, 8 runs (123 to 125 atoms): 203 to 420 s each on 16 vCPUs (AMD EPYC, Intel Xeon).", "HSE06-D3(BJ) single point in VASP, after a rough start in RPBE, 8 runs (123 to 125 atoms): 697 to 1,142 s each on 32 vCPUs (AMD EPYC, Intel Xeon).", "rev-vdW-DF2 single point of a molecule in VASP, after a rough start in RPBE, 2 runs (2 atoms): 32 to 34 s each on 8 vCPUs (AMD EPYC).", "RPBE single point of a molecule in VASP, after a rough start in RPBE, 2 runs (2 atoms): 16 to 18 s each on 8 vCPUs (AMD EPYC).", "HSE06-D3(BJ) single point of a molecule in VASP, after a rough start in RPBE, 2 runs (2 atoms): 25 to 26 s each on 8 vCPUs (AMD EPYC).", "r²SCAN+rVV10 force constants by finite differences in VASP, 7 runs (123 to 125 atoms): 2,738 to 6,968 s each on 32 vCPUs (AMD EPYC, Intel Xeon).", "r²SCAN+rVV10 force constants by finite differences in VASP, 2 runs (2 atoms): 225 to 260 s each on 8 vCPUs (AMD EPYC)."]}